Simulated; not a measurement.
{"formula": "Y3Mg3Cu2Au", "space_group": "P-62m", "property": "orbital make-up of the electronic states", "method": {"name": "r²SCAN, with Löwdin's projections of the states", "program": "our DFT code", "known_error": "In our tests on 61 crystals, our DFT code and VASP agreed within 0.05 eV on a centre and 1 point on a share nine times in ten, but another choice of orbitals often changes a share by 10 to 60% of itself, and typically moves a centre by 0.1 eV, or by 0.3 for an early metal's d and 0.7 for a metal's p."}, "notes": ["Our DFT code projects the states on free atoms' orbitals, made orthogonal by Löwdin's method, and our own script averages over energy, so counts and shares are approximate.", "A shell's centre is the mean energy of the middle 80% of its filled states, over all its element's atoms, and its marks are the means around their 10% and 90% points. Its count includes its share of the bonds, so a formally empty shell has one too.", "Energies are from the Fermi level, and states are counted down to −12 eV, or −17 for Y 4d. A shell may have gaps between its marks, so its centre is a mean and needn't be a level. Weight in a distant band can pull a mark far out, and the centre too.", "Densities of states are of both spins, and are converged to about 5%, except beside narrow peaks and in dips. Those at the Fermi level are averaged over about 0.1 eV, so beside a steep edge they take in its tail.", "The rest of the states lies in shells that aren't named, such as most elements' outer s, or in no orbital, as between the atoms. Most metals' empty p shells aren't projected on, so their neighbours' counts and shares take in part of that weight.", "The d shell of Y is wide enough to take in part of the neighbours' states, so its weight in the filled states and at the Fermi level can be too high.", "These states are calculated without spin–orbit coupling, which would split Au 5d."], "values": {"filled_shells": {"Y 4d": {"electrons_per_atom": 2.3, "centre_eV": -1.64, "lower_mark_eV": -4.2, "upper_mark_eV": -0.1}, "Cu 3d": {"electrons_per_atom": 9.7, "centre_eV": -3.12, "lower_mark_eV": -3.3, "upper_mark_eV": -2.8}, "Au 5d": {"electrons_per_atom": 9.7, "centre_eV": -5.27, "lower_mark_eV": -5.6, "upper_mark_eV": -4.8}}, "states_at_the_fermi_level_per_eV_per_atom": 0.8, "mean_states_per_eV_per_atom_in_ranges_from_the_fermi_level": {"−1.5 to 0 eV": 0.53, "−0.3 to 0 eV": 0.91, "0 to 0.3 eV": 0.83, "0 to 1.5 eV": 0.6}, "shares_at_the_fermi_level_percent": {"Y 4d": 58, "Cu 3d": 3, "Au 5d": 1, "the rest": 39}, "states_at_the_fermi_level_per_eV_per_atom_of_its_element": {"Y 4d": 1.39, "Cu 3d": 0.095, "Au 5d": 0.059}}, "structure": {"cell": {"a": 7.458, "c": 4.083}, "sites": [["Y", "3f", 0.4145, 0, 0], ["Mg", "3g", 0.7524, 0, 0.5], ["Cu", "2d", "1/3", "2/3", 0.5], ["Au", "1a", 0, 0, 0]], "relaxed_in": "r²SCAN", "starting_structure": "a calculated one from the Open Quantum Materials Database"}, "ground_state": {"method": "r²SCAN", "program": "our DFT code", "energy_above_hull_meV_per_atom": 20, "magnetic_order": "none"}, "notes_on_the_results": {"notes": ["Within 1.5 eV of the Fermi level the density of states, per eV and atom and averaged over about 0.1 eV, is highest (0.97) at −0.15 eV. It stays above half of that from −0.62 to +0.78 eV. Within 1.5 eV of the Fermi level it is lowest (0.26) at −1.30 eV."]}, "run_times": {"this_property": ["Our DFT code, r²SCAN single point with density of states (9 atoms, 324 k-points, 1,600-point k-mesh for the density of states): 27 s on 16 vCPUs (AMD EPYC)."]}}